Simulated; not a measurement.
{"formula": "Cu2BeSiS4", "space_group": "I-42m", "property": "electronic permittivity and Born charges", "method": {"name": "HSE06 perturbation theory, with the ions held, on the structure from r²SCAN", "program": "dft", "known_error": "In our tests of HSE06 on 19 crystals without moments, the electronic permittivity was typically 2% from the measured one, and at worst 35% too low."}, "notes": ["Those differ slightly, which adds to the error of any difference between the runs, and can by itself fail a check.", "The indices and the reflectance, at normal incidence, hold well below the gap and above the vibrations, and the polarisability is by Clausius and Mossotti's relation. A single permittivity is a mean over directions, and the single index and the reflectance follow from the mean electronic permittivity. The principal indices are listed lowest first, and the birefringence is their spread.", "Tensors have x along a and y in the plane of a and b, and a Born tensor is that of the atom at its site's listed position, with a row for each direction of the field.", "The structure's stability wasn't tested in HSE06.", "The remaining notes are on the crystal's structure and ground state.", "r²SCAN puts Cu's and Ag's filled d levels too high, so such a compound's gap is typically 0.6 to 1.1 eV too narrow, and can close."], "caution": "The crystal's structure or ground state is in some doubt; see the notes after the results.", "values": {"electronic_permittivity": 5.92, "refractive_index": 2.43, "principal_refractive_indices": [2.398, 2.398, 2.503], "birefringence": 0.104, "reflectance_below_the_gap": 0.174, "electronic_polarisability_Å3_per_formula_unit": 19.7, "electronic_permittivity_tensor": [[5.75, 0, 0], [0, 5.75, 0], [0, 0, 6.26]], "born_charges_e": [{"site": "Cu", "mean": 0.62, "tensor": [[0.58, 0.03, 0], [-0.03, 0.58, 0], [0, 0, 0.71]]}, {"site": "Be", "mean": 1.89, "tensor": [[2.13, 0, 0], [0, 2.13, 0], [0, 0, 1.41]]}, {"site": "Si", "mean": 2.99, "tensor": [[3.01, 0, 0], [0, 3.01, 0], [0, 0, 2.95]]}, {"site": "S", "mean": -1.53, "tensor": [[-1.57, -0.63, 0.06], [-0.63, -1.57, 0.06], [0.2, 0.2, -1.44]]}]}, "structure": {"cell": {"a": 5.005, "c": 10.596}, "sites": [["Cu", "4d", 0, 0.5, 0.25], ["Be", "2a", 0, 0, 0], ["Si", "2b", 0, 0, 0.5], ["S", "8i", 0.2493, 0.2493, 0.1158]], "relaxed_in": "r²SCAN", "starting_structure": "a calculated one, made by putting other elements into a structure from the Materials Project or the Crystallography Open Database and relaxing it with the learned potential PET-OMat"}, "ground_state": {"method": "r²SCAN", "program": "dft", "energy_above_hull_meV_per_atom": 35, "magnetic_order": "none"}, "notes_on_the_results": {"notes": ["The remaining notes are on the crystal's structure and ground state.", "The crystal lies 35 meV per atom above another structure of this formula, one from our own calculations in space group I-4."]}, "run_times": {"this_property": ["HSE06 single point (8 atoms, 32 k-points): 9 s on 16 vCPUs (AMD EPYC).", "HSE06 DFPT permittivity and Born charges with their ground state (8 atoms, 32 k-points): 3.5 min on 16 vCPUs (AMD EPYC).", "HSE06 DFPT permittivity and Born charges with their ground state (8 atoms, 147 k-points): 23 min on 32 vCPUs (AMD EPYC).", "r²SCAN DFPT permittivity and Born charges with their ground state (8 atoms, 32 k-points): 43 s on 4 vCPUs (AMD EPYC).", "r²SCAN DFPT permittivity and Born charges with their ground state (8 atoms, 128 k-points, further k-points of its own for the field's response): 28 s on 4 vCPUs (AMD EPYC).", "Together these used 13 vCPU-hours."]}}